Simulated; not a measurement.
{"formula": "Rb2HgZrCl6", "space_group": "R-3", "property": "refractive index and optical absorption", "method": {"name": "r²SCAN+rVV10 by independent particles, moved to HSE06's gap, without excitons, local fields, phonons or spin–orbit coupling", "program": "dft", "known_error": "In our tests on 54 crystals with direct gaps over 1.2 eV, it missed the refractive index measured below the gap by 3% on average, while Abbe numbers were about a quarter too high, and absorption near the edge was often only half the measured."}, "notes": ["If p, d or f levels of Hg form a band edge, spin–orbit coupling mixes them, which can brighten a weak or forbidden transition, though not one that parity forbids.", "The onsets share the error of HSE06's gap. In our tests on 150 semiconductors to which it gave 1 to 4 eV, HSE06 missed the measured gap by 0.3 eV on average, and was up to about 1 eV too narrow in ionic ones.", "Coordinates of k are in the reciprocal axes of the conventional cell.", "The remaining notes are on the crystal's structure and ground state.", "The gap of a halide in r²SCAN+rVV10 is typically 25 to 35% too narrow, by our tests."], "caution": "The crystal's structure or ground state is in some doubt; see the notes after the results.", "structure": {"cell": {"a": 8.32, "c": 16.011}, "sites": [["Rb", "6c", 0, 0, 0.2348], ["Hg", "3a", 0, 0, 0], ["Zr", "3b", 0, 0, 0.5], ["Cl", "18f", 0.0192, 0.2525, 0.5887]], "relaxed_in": "r²SCAN+rVV10", "starting_structure": "a calculated one from the Alexandria database"}, "values": {"refractive_index_at_long_wavelengths": 1.83, "electronic_permittivity": 3.35, "refractive_index_at_589_nm": 1.9, "refractive_index_at_589_nm_by_polarisation": {"across c": 1.91, "along c": 1.89}, "birefringence_at_long_wavelengths": 0.011, "birefringence_at_589_nm": 0.015, "abbe_number": 13, "onset_of_direct_absorption_at_1_per_μm_eV": 3.19, "onset_above_band_gap_eV": 0.13, "onset_of_direct_absorption_at_10_per_μm_eV": 3.29, "direct_absorption_at_589_nm_per_μm": 0, "efficiency_of_an_ideal_solar_cell_0.5_μm_thick_by_direct_absorption_percent": 2.6}, "ground_state": {"method": "r²SCAN+rVV10", "program": "dft", "energy_above_hull_meV_per_atom": 103, "magnetic_order": "none"}, "notes_on_the_results": {"notes": ["Every transition is moved up by 0.55 eV, which makes the least direct gap 3.08 eV, as in HSE06. The band gap in HSE06 is 3.06 eV, and without phonons nothing is absorbed between the two.", "The transition across r²SCAN+rVV10's least direct gap, at the zone-boundary point k = (0, 0, 1.5), is weak: its Kane energy 2|p|²/m is 0.05 eV, as a mean over polarisations (0.00 across c and 0.14 along c). The first transition at that point whose mean Kane energy is 1 eV or more lies 0.27 eV higher.", "The polarisations' onsets lie close together: their spread, from where one reaches 1 per μm to where all do, is 0.04 eV.", "Up to 10 eV, the mean ε₂, smoothed by 0.1 eV, has 5 peaks, of which the lowest in energy and the most prominent are 2.5 at 3.4 eV, 6.7 at 5.5 eV, 2.7 at 7.5 eV and 3.3 at 8.5 eV.", "Sunlight (AM1.5G) offers 1.5 mA/cm² above the band gap of 3.06 eV, of which a film 500 nm thick on a mirror, with no reflection at its front, absorbs 1.0. With only the radiative loss of a perfect absorber with that gap, a film's efficiency would be 2.6%.", "The remaining notes are on the crystal's structure and ground state.", "The crystal's relaxation moved far from the starting structure.", "The crystal's relaxation began in space group R3 with 10 atoms in the primitive cell, and ended within 0.03 Å of the higher symmetry of space group R-3."]}, "run_times": {"this_property": ["HSE06 single point with band energies (10 atoms, 50 k-points, bands at 3 k-points): 34 s on 16 vCPUs (Intel Xeon).", "r²SCAN+rVV10 single point with independent-particle optics (10 atoms, 4×4×4 k-mesh, 107 bands, k·p interpolation between the k-points): 55 s on 4 vCPUs (Intel Xeon).", "r²SCAN+rVV10 single point with independent-particle optics (10 atoms, 4×4×4 k-mesh, 1 k-point for the optics, 29 empty bands): 37 s on 4 vCPUs (Intel Xeon).", "Together these used 15 vCPU-minutes."]}}